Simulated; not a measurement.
{"formula": "CaTa4O11", "space_group": "P6_322", "property": "the gap in a hybrid that is tuned to an exact condition in this crystal", "method": {"name": "an optimally tuned hybrid, starting from the crystal as relaxed in r²SCAN", "program": "Our DFT code; Quantum ESPRESSO 7.5 and the patched development version 8.0dev_s227 for the tuning; Wannier90 4.0.3", "run_in": "an optimally tuned hybrid with spin–orbit coupling", "in_general": "It is a PBE-based variant of Wing et al.'s hybrid (arXiv:2012.03278). Exact exchange has a share 1/ε∞ at long range. At short range it is tuned until removing an electron from a valence Wannier function costs its level's depth. Elements beyond Ni bring spin–orbit coupling. On 16 simple solids' measured cells, ours missed measured gaps by 0.13 eV on average, 0.4 at worst, allowing for omitted zero-point motion. Quantum ESPRESSO gives the energies, Wannier90 the function, pydefect the images' term and our DFT code the bands. Our own scripts find the share and the function's level and spread, and take spin–orbit coupling and off-mesh edges from a simpler hybrid.", "caveats": ["With r²SCAN's permittivity in place of a hybrid's, this version's gaps lay 0.1 eV under the published method's on average in 16 solids, and 0.3 eV under at most."]}, "notes": ["The crystal as relaxed in r²SCAN was calculated, with no atom moved, in a hybrid based on PBE whose share of exact exchange changes smoothly with the distance between electrons, from one value to another, and is half-way at 1.3 Å. That distance, set by a range parameter of 0.2 per bohr, is held fixed. Quantum ESPRESSO and Wannier90 tuned the share, and our DFT code gave the bands.", "The share at short range was tuned on a Wannier function of the topmost isolated valence bands (33 per formula unit), the one whose mean level was highest in a first trial. Its centre is at O, and its spread is 1.11 Å².", "None of the solids behind this hybrid's stated error has an element beyond Ba, so its error here may be larger."], "values": {"band_gap_by_the_optimally_tuned_hybrid_in_eV": 5.55, "excess_of_the_least_direct_gap_over_the_band_gap_by_the_optimally_tuned_hybrid_in_eV": 0.16, "tuned_share_of_exact_exchange_at_short_range_in_%": 25.9, "spread_of_the_Wannier_function_that_it's_tuned_on_in_Å²": 1.11}, "structure": {"cell": {"a": 6.222, "c": 12.287}, "sites": [["Ca", "2c", "1/3", "2/3", 0.25], ["Ta", "2d", "1/3", "2/3", 0.75], ["Ta", "6g", 0.6414, 0, 0], ["O", "4f", "1/3", "2/3", 0.034], ["O", "6g", 0.2457, 0, 0], ["O", "12i", 0.0545, 0.4343, 0.6557]], "relaxed_in": "r²SCAN", "starting_structure": "a measured one from the Crystallography Open Database"}, "notes_on_the_results": {"notes": ["At long range the share is 21.1%, the inverse of the electronic permittivity, which by perturbation theory in r²SCAN is 4.74, the mean of the principal values 4.65, 4.65 and 4.90.", "In exact theory, taking an electron out of the highest filled level costs just that level's depth. A solid's bands are too spread out to show whether a hybrid obeys this, so it is asked of the function. In a cell of 96 atoms, with 0.40 eV added for the hole's periodic images, taking the electron out cost 0.07 eV more than the depth at a share of 24%, and 0.09 eV less than the depth at a share of 28%. A straight line through those gives the tuned share, 25.9%. An error of a tenth in the images' term would move that by 1.0 points.", "Band gap in the tuned hybrid, with spin–orbit coupling: 5.55 eV, indirect, from A to a point near k = (0.33, 0.33, 0.17). The least direct gap is 5.71 eV, at a point near k = (0, 0, 0.25). Without the coupling the band gap is 5.76 eV. Here k is in the reciprocal axes of the conventional cell."]}, "run_times": {"this_calculation": ["Our DFT code, r²SCAN DFPT permittivity and Born charges with their ground state (32 atoms, 32 k-points, further k-points of its own for the field's response): 24 s on 16 vCPUs (AMD EPYC).", "pydefect, image-charge correction: 2 s on 4 vCPUs (AMD EPYC).", "Our DFT code, PBE-based global hybrid single point with band energies (32 atoms, 18 k-points, bands at 4 k-points): 83 s on 16 vCPUs (AMD EPYC).", "Our DFT code, range-separated hybrid single point (32 atoms, 18 k-points): 37 s on 16 vCPUs (AMD EPYC).", "Our DFT code, PBE-based global hybrid+SOC single point with band energies (32 atoms, 18 k-points, bands at 3 k-points): 22 min on 16 vCPUs (Intel Xeon)."]}}